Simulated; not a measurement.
{"series": "Exchange of hydroxide, oxide or water for L, with a charge of −1, and a proton, to give Zr(IV) with 1 × L, at a net charge of 0", "what_changes": "the ligand L", "about": "These values are gathered from the members' own records, and the series may have further members that aren't given here. A pair of members is compared in the methods that have both. The methods disagree on it if two put it in opposite orders, each by more than any stated margin, and it's otherwise too close to tell if one is within that margin. Signs are counted likewise. A percentage is null where the mean size is within the margin. Agreement between methods doesn't show that they're right.", "quantities": [{"quantity": "log₁₀ K of exchange, with 12 outer waters", "methods_and_checks": ["Single points in def2-TZVPD and SMD water, with any CCSD(T) in a local approximation (DLPNO) and near its basis limit, on B3LYP-D4's structures and vibrations of the lowest forms that a learned potential proposed, at 25 °C. Any CCSD(T) has ωB97M-V's outer waters. All methods share their arrangements, which scatter by about 6 kJ/mol a solute, so small differences between members may be chance. We found too few measured constants of this sort to check it. As a rough guide, this is the check of our binding constants. Against 553 binding constants that were measured, or follow from measured constants, ωB97M-V's values with 12 outer waters were 2.5 powers of ten off on average (50% of their mean size), with a mean error of +1.8."], "members": [{"member": "bromide, as Br⁻", "note": "[Zr(OH)₄(H₂O)₂] + Br⁻ + H⁺ ⇌ [ZrBr(OH)₃(H₂O)₂] + H₂O.", "ωB97M-V": 0.8, "PBE0-D3(BJ)": 0.7, "r²SCAN-D4": -1.0, "CCSD(T)": 2.3}, {"member": "carbonate, as HCO₃⁻", "note": "[Zr(OH)₄(H₂O)₂] + HCO₃⁻ + H⁺ ⇌ [Zr(CO₃)(OH)₂(H₂O)₃] + H₂O.", "ωB97M-V": 13.5, "PBE0-D3(BJ)": 11.2, "r²SCAN-D4": 10.8, "CCSD(T)": 15.4}, {"member": "chloride, as Cl⁻", "note": "[Zr(OH)₄(H₂O)₂] + Cl⁻ + H⁺ ⇌ [ZrCl(OH)₃(H₂O)₂] + H₂O.", "ωB97M-V": 2.4, "PBE0-D3(BJ)": 1.6, "r²SCAN-D4": -0.1, "CCSD(T)": 4.1}, {"member": "hypophosphite, as H₂PO₂⁻", "note": "[Zr(OH)₄(H₂O)₂] + H₂PO₂⁻ + H⁺ ⇌ [Zr(H₂PO₂)(OH)₃(H₂O)₂] + H₂O.", "ωB97M-V": 10.8, "PBE0-D3(BJ)": 9.9, "r²SCAN-D4": 8.6, "CCSD(T)": 11.6}, {"member": "methanesulfonate, as CH₃O₃S⁻", "note": "[Zr(OH)₄(H₂O)₂] + CH₃O₃S⁻ + H⁺ ⇌ [Zr(CH₃O₃S)(OH)₃(H₂O)₂] + H₂O.", "ωB97M-V": 5.1, "PBE0-D3(BJ)": 3.9, "r²SCAN-D4": 2.8, "CCSD(T)": 5.4}, {"member": "nitrate, as NO₃⁻", "note": "[Zr(OH)₄(H₂O)₂] + NO₃⁻ + H⁺ ⇌ [Zr(NO₃)(OH)₃(H₂O)₂] + H₂O.", "ωB97M-V": 1.1, "PBE0-D3(BJ)": 0.9, "r²SCAN-D4": -0.6, "CCSD(T)": 2.0}, {"member": "pyrophosphate, as H₃P₂O₇⁻", "note": "[Zr(OH)₄(H₂O)₂] + H₃P₂O₇⁻ + H⁺ ⇌ [Zr(P₂O₇)(H₂O)₆]. Its record lists a doubt.", "ωB97M-V": 17.7, "PBE0-D3(BJ)": 12.2, "r²SCAN-D4": 11.6}, {"member": "sulfamate, as H₂NSO₃⁻", "note": "[Zr(OH)₄(H₂O)₂] + H₂NSO₃⁻ + H⁺ ⇌ [Zr(H₂NSO₃)(OH)₃(H₂O)₃].", "ωB97M-V": 6.4, "PBE0-D3(BJ)": 4.7, "r²SCAN-D4": 4.7, "CCSD(T)": 6.7}, {"member": "sulfite, as HSO₃⁻", "note": "[Zr(OH)₄(H₂O)₂] + HSO₃⁻ + H⁺ ⇌ [Zr(SO₃)(OH)₂(H₂O)₄].", "ωB97M-V": 11.7, "PBE0-D3(BJ)": 7.1, "r²SCAN-D4": 8.0, "CCSD(T)": 12.7}, {"member": "thiocyanate, as NCS⁻", "note": "[Zr(OH)₄(H₂O)₂] + NCS⁻ + H⁺ ⇌ [Zr(NCS)(OH)₃(H₂O)₂] + H₂O.", "ωB97M-V": 5.1, "PBE0-D3(BJ)": 4.7, "r²SCAN-D4": 3.3, "CCSD(T)": 5.2}, {"member": "trifluoroacetate, as C₂F₃O₂⁻", "note": "[Zr(OH)₄(H₂O)₂] + C₂F₃O₂⁻ + H⁺ ⇌ [Zr(C₂F₃O₂)(OH)₃(H₂O)₂] + H₂O.", "ωB97M-V": 7.1, "PBE0-D3(BJ)": 6.6, "r²SCAN-D4": 5.3, "CCSD(T)": 7.7}], "agreement": {"margin": 0.5, "all methods": {"on_each_member's_sign": {"agree": 8, "disagree": 2, "too_close_to_tell": 1}, "on_each_pair's_order": {"agree": 49, "disagree": 1, "too_close_to_tell": 5}}, "PBE0-D3(BJ) against ωB97M-V": {"on_each_member's_sign": {"agree": 11, "disagree": 0}, "on_each_pair's_order": {"agree": 50, "disagree": 1, "too_close_to_tell": 4}, "mean_difference": -1.65, "mean_absolute_difference_as_percent_of_the_mean_size": 22.3, "mean_absolute_difference_in_changes_between_members_as_percent_of_their_mean_size": 30.3}, "r²SCAN-D4 against ωB97M-V": {"on_each_member's_sign": {"agree": 8, "disagree": 2, "too_close_to_tell": 1}, "on_each_pair's_order": {"agree": 51, "disagree": 1, "too_close_to_tell": 3}, "mean_difference": -2.57, "mean_absolute_difference_as_percent_of_the_mean_size": 34.6, "mean_absolute_difference_in_changes_between_members_as_percent_of_their_mean_size": 19.7}, "CCSD(T) against ωB97M-V": {"on_each_member's_sign": {"agree": 10, "disagree": 0}, "on_each_pair's_order": {"agree": 43, "disagree": 0, "too_close_to_tell": 2}, "mean_difference": 0.91, "mean_absolute_difference_as_percent_of_the_mean_size": 14.2, "mean_absolute_difference_in_changes_between_members_as_percent_of_their_mean_size": 14.0}}}, {"quantity": "log₁₀ K of exchange, with no outer waters", "methods_and_checks": ["Single points in def2-TZVPD and SMD water, with any CCSD(T) in a local approximation (DLPNO) and near its basis limit, on B3LYP-D4's structures and vibrations of the lowest forms that a learned potential proposed, at 25 °C. Each species' form was chosen by ωB97M-V, allowing for outer waters, and so needn't be its lowest without them, or in another method. We found too few measured constants of this sort to check it. As a rough guide, this is the check of our binding constants. Against 553 binding constants that were measured, or follow from measured constants, ωB97M-V's values with no outer waters were 9.3 powers of ten off on average (185% of their mean size), with a mean error of +9.3."], "members": [{"member": "bromide, as Br⁻", "note": "[Zr(OH)₄(H₂O)₂] + Br⁻ + H⁺ ⇌ [ZrBr(OH)₃(H₂O)₂] + H₂O.", "ωB97M-V": 5.8, "PBE0-D3(BJ)": 9.3, "r²SCAN-D4": 7.7, "LC-ωPBE-D3(BJ)": 9.4, "CCSD(T)": 9.0}, {"member": "carbonate, as HCO₃⁻", "note": "[Zr(OH)₄(H₂O)₂] + HCO₃⁻ + H⁺ ⇌ [Zr(CO₃)(OH)₂(H₂O)₃] + H₂O.", "ωB97M-V": 10.1, "PBE0-D3(BJ)": 12.0, "r²SCAN-D4": 11.7, "LC-ωPBE-D3(BJ)": 12.3, "CCSD(T)": 13.6}, {"member": "chloride, as Cl⁻", "note": "[Zr(OH)₄(H₂O)₂] + Cl⁻ + H⁺ ⇌ [ZrCl(OH)₃(H₂O)₂] + H₂O.", "ωB97M-V": 9.5, "PBE0-D3(BJ)": 12.9, "r²SCAN-D4": 11.6, "LC-ωPBE-D3(BJ)": 13.0, "CCSD(T)": 12.9}, {"member": "hypophosphite, as H₂PO₂⁻", "note": "[Zr(OH)₄(H₂O)₂] + H₂PO₂⁻ + H⁺ ⇌ [Zr(H₂PO₂)(OH)₃(H₂O)₂] + H₂O.", "ωB97M-V": 11.8, "PBE0-D3(BJ)": 14.8, "r²SCAN-D4": 13.3, "LC-ωPBE-D3(BJ)": 15.0, "CCSD(T)": 14.2}, {"member": "methanesulfonate, as CH₃O₃S⁻", "note": "[Zr(OH)₄(H₂O)₂] + CH₃O₃S⁻ + H⁺ ⇌ [Zr(CH₃O₃S)(OH)₃(H₂O)₂] + H₂O.", "ωB97M-V": 5.2, "PBE0-D3(BJ)": 8.2, "r²SCAN-D4": 6.9, "LC-ωPBE-D3(BJ)": 8.2, "CCSD(T)": 7.2}, {"member": "nitrate, as NO₃⁻", "note": "[Zr(OH)₄(H₂O)₂] + NO₃⁻ + H⁺ ⇌ [Zr(NO₃)(OH)₃(H₂O)₂] + H₂O.", "ωB97M-V": 3.5, "PBE0-D3(BJ)": 6.3, "r²SCAN-D4": 5.5, "LC-ωPBE-D3(BJ)": 6.0, "CCSD(T)": 6.0}, {"member": "pyrophosphate, as H₃P₂O₇⁻", "note": "[Zr(OH)₄(H₂O)₂] + H₃P₂O₇⁻ + H⁺ ⇌ [Zr(P₂O₇)(H₂O)₆]. Its record lists a doubt.", "ωB97M-V": 15.1, "PBE0-D3(BJ)": 17.0, "r²SCAN-D4": 16.7, "LC-ωPBE-D3(BJ)": 18.3}, {"member": "sulfamate, as H₂NSO₃⁻", "note": "[Zr(OH)₄(H₂O)₂] + H₂NSO₃⁻ + H⁺ ⇌ [Zr(H₂NSO₃)(OH)₃(H₂O)₃].", "ωB97M-V": 0.7, "PBE0-D3(BJ)": 3.2, "r²SCAN-D4": 3.0, "LC-ωPBE-D3(BJ)": 2.8, "CCSD(T)": 2.6}, {"member": "sulfite, as HSO₃⁻", "note": "[Zr(OH)₄(H₂O)₂] + HSO₃⁻ + H⁺ ⇌ [Zr(SO₃)(OH)₂(H₂O)₄].", "ωB97M-V": 6.1, "PBE0-D3(BJ)": 6.6, "r²SCAN-D4": 6.9, "LC-ωPBE-D3(BJ)": 7.9, "CCSD(T)": 8.7}, {"member": "thiocyanate, as NCS⁻", "note": "[Zr(OH)₄(H₂O)₂] + NCS⁻ + H⁺ ⇌ [Zr(NCS)(OH)₃(H₂O)₂] + H₂O.", "ωB97M-V": 7.6, "PBE0-D3(BJ)": 11.7, "r²SCAN-D4": 10.5, "LC-ωPBE-D3(BJ)": 11.1, "CCSD(T)": 9.4}, {"member": "trifluoroacetate, as C₂F₃O₂⁻", "note": "[Zr(OH)₄(H₂O)₂] + C₂F₃O₂⁻ + H⁺ ⇌ [Zr(C₂F₃O₂)(OH)₃(H₂O)₂] + H₂O.", "ωB97M-V": 5.7, "PBE0-D3(BJ)": 8.6, "r²SCAN-D4": 7.6, "LC-ωPBE-D3(BJ)": 8.5, "CCSD(T)": 8.0}], "agreement": {"margin": 0.5, "all methods": {"on_each_member's_sign": {"agree": 11, "disagree": 0}, "on_each_pair's_order": {"agree": 46, "disagree": 3, "too_close_to_tell": 6}}, "PBE0-D3(BJ) against ωB97M-V": {"on_each_member's_sign": {"agree": 11, "disagree": 0}, "on_each_pair's_order": {"agree": 47, "disagree": 2, "too_close_to_tell": 6}, "mean_difference": 2.68, "mean_absolute_difference_as_percent_of_the_mean_size": 36.4, "mean_absolute_difference_in_changes_between_members_as_percent_of_their_mean_size": 23.3}, "r²SCAN-D4 against ωB97M-V": {"on_each_member's_sign": {"agree": 11, "disagree": 0}, "on_each_pair's_order": {"agree": 49, "disagree": 0, "too_close_to_tell": 6}, "mean_difference": 1.85, "mean_absolute_difference_as_percent_of_the_mean_size": 25.0, "mean_absolute_difference_in_changes_between_members_as_percent_of_their_mean_size": 12.5}, "LC-ωPBE-D3(BJ) against ωB97M-V": {"on_each_member's_sign": {"agree": 11, "disagree": 0}, "on_each_pair's_order": {"agree": 49, "disagree": 1, "too_close_to_tell": 5}, "mean_difference": 2.85, "mean_absolute_difference_as_percent_of_the_mean_size": 38.7, "mean_absolute_difference_in_changes_between_members_as_percent_of_their_mean_size": 15.7}, "CCSD(T) against ωB97M-V": {"on_each_member's_sign": {"agree": 10, "disagree": 0}, "on_each_pair's_order": {"agree": 40, "disagree": 0, "too_close_to_tell": 5}, "mean_difference": 2.56, "mean_absolute_difference_as_percent_of_the_mean_size": 38.8, "mean_absolute_difference_in_changes_between_members_as_percent_of_their_mean_size": 18.9}}}, {"quantity": "the product's shortest bond from the centre to that ligand, in Å", "methods_and_checks": ["B3LYP-D4 in C-PCM water, with no outer waters. Each species' form was chosen by ωB97M-V, allowing for outer waters, and so needn't be its lowest without them, or in another method."], "members": [{"member": "bromide, as Br⁻", "note": "In [ZrBr(OH)₃(H₂O)₂].", "B3LYP-D4": 2.758}, {"member": "carbonate, as HCO₃⁻", "note": "In [Zr(CO₃)(OH)₂(H₂O)₃].", "B3LYP-D4": 2.179}, {"member": "chloride, as Cl⁻", "note": "In [ZrCl(OH)₃(H₂O)₂].", "B3LYP-D4": 2.56}, {"member": "hypophosphite, as H₂PO₂⁻", "note": "In [Zr(H₂PO₂)(OH)₃(H₂O)₂].", "B3LYP-D4": 2.144}, {"member": "methanesulfonate, as CH₃O₃S⁻", "note": "In [Zr(CH₃O₃S)(OH)₃(H₂O)₂].", "B3LYP-D4": 2.215}, {"member": "nitrate, as NO₃⁻", "note": "In [Zr(NO₃)(OH)₃(H₂O)₂].", "B3LYP-D4": 2.297}, {"member": "pyrophosphate, as H₃P₂O₇⁻", "note": "In [Zr(P₂O₇)(H₂O)₆].", "B3LYP-D4": 2.053}, {"member": "sulfamate, as H₂NSO₃⁻", "note": "In [Zr(H₂NSO₃)(OH)₃(H₂O)₃].", "B3LYP-D4": 2.299}, {"member": "sulfite, as HSO₃⁻", "note": "In [Zr(SO₃)(OH)₂(H₂O)₄].", "B3LYP-D4": 2.198}, {"member": "thiocyanate, as NCS⁻", "note": "In [Zr(NCS)(OH)₃(H₂O)₂].", "B3LYP-D4": 2.227}, {"member": "trifluoroacetate, as C₂F₃O₂⁻", "note": "In [Zr(C₂F₃O₂)(OH)₃(H₂O)₂].", "B3LYP-D4": 2.235}]}]}